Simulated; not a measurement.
{"formula": "CuTaVS4", "space_group": "Imma", "property": "plasma frequency and Fermi velocity", "method": {"name": "r²SCAN", "program": "The DFT code and BoltzTraP2 26.3.1", "known_error": "In our tests on 28 metals, its plasma frequencies missed the measured ones by 13% in the median and were mostly too high, most of all in the magnets Fe and FeSn, at 1.7 and 2.6 times the measured."}, "notes": ["BoltzTraP2 interpolated the bands from 200 irreducible k-points. The sums over the Fermi surface are at 300 K, without spin–orbit coupling. The plasma frequency is Drude's, unscreened. All electrons are taken to have one mean free path λ, which isn't calculated. Correlations that make electrons heavier are left out.", "These are the figures of the magnetic order that is given, and can change much with that order.", "The remaining notes are on the crystal's structure and ground state.", "Without a U, r²SCAN can turn an insulating sulfide or selenide with moments into a metal, as r²SCAN did GaV₄S₈ in our tests, though most such metals had no gap in HSE06 either.", "r²SCAN can give a metal moments that are too large, or that the real one lacks, and can choose the wrong order."], "values": {"plasma_frequency_eV": 1.55, "rms_fermi_velocity_1e5_m_per_s": 2.2, "resistivity_times_mean_free_path_1e-16_ohm_m2": 50.2, "lowest_plasma_frequency_eV": 0.96, "highest_plasma_frequency_eV": 1.92, "resistivity_times_mean_free_path_along_best_axis_1e-16_ohm_m2": 36.5, "resistivity_times_mean_free_path_along_worst_axis_1e-16_ohm_m2": 125}, "structure": {"cell": {"a": 7.016, "b": 7.148, "c": 9.987}, "sites": [["Cu", "4e", 0, 0.25, 0.622], ["Ta", "4c", 0.25, 0.25, 0.25], ["V", "4a", 0, 0, 0], ["S", "8h", 0, 0.0057, 0.2469], ["S", "8i", 0.2396, 0.25, 0.0056]], "relaxed_in": "r²SCAN", "starting_structure": "a calculated one from the Alexandria database"}, "ground_state": {"method": "r²SCAN", "program": "dft", "energy_above_hull_meV_per_atom": 24, "magnetic_order": "antiferromagnetic"}, "notes_on_the_results": {"notes": ["The plasma frequency is 1.92 eV along a, 1.61 along b and 0.96 along c, with a root mean square of 1.55. On their own k-mesh, these sums have 0.34 states per eV and atom at the Fermi level.", "The resistivity times λ is 36.5 × 10⁻¹⁶ Ω m² along a, 40.9 along b and 125 along c, with a harmonic mean of 50.2."]}, "run_times": {"this_property": ["r²SCAN single point with band energies, 5 runs (28 atoms, 192 k-points, spin-polarised): from 56 s (bands at 36 k-points) to 2.7 min (bands at 320 k-points) on 16 vCPUs (AMD EPYC), summing to 9.1 min.", "BoltzTraP2, band interpolation and Boltzmann transport, 3 runs (28 atoms, 16 bands): from 2 s (36 irreducible k-points) to 3 s (200 irreducible k-points) on 4 vCPUs (AMD EPYC), summing to 8 s.", "Together these used 2.4 vCPU-hours."]}}